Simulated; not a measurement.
{"formula": "CsMgScBr6", "space_group": "P312", "property": "relaxed structure and formation energy", "method": {"name": "r²SCAN+rVV10", "program": "dft"}, "notes": ["A learned potential took the relaxation's first steps, and DFT finished it. No distortion of lower symmetry was looked for, except any that an order of spins or orbitals brings, so the crystal may be unstable against one.", "The hull is built from a list of measured and predicted phases of these elements, in the same method. Most of those were relaxed by a learned potential and then loosely by DFT, which in a few left the potential's cell as it was.", "In our tests the cohesive energies of 22 transition metals missed by 0.4 eV per atom on average, and a compound carries its elements' errors in proportion.", "The formation energy is relative to bcc Cs, hcp Mg, hcp Sc (ferromagnetic in r²SCAN+rVV10, unlike the real metal; the moments lower that metal by about 40 meV per Sc atom) and solid Br₂.", "Our list of phases has no other structure of this formula, so none was compared.", "The gap of a halide in r²SCAN+rVV10 is typically 25 to 35% too narrow, by our tests."], "values": {"formation_energy_eV_per_atom": -1.891, "energy_above_hull_meV_per_atom": 48, "cohesive_energy_eV_per_atom": 3.63, "band_gap_eV": 3.75, "gap_is_direct": true, "least_direct_gap_eV": 3.75, "density_g_per_cm3": 3.44, "volume_Å3_per_atom": 36.56, "magnetic_order": "none", "dimensions_of_bonding": 3, "is_polar": false, "nearest_neighbours_Å": {"Sc–Br": 2.65, "Mg–Br": 2.67, "Cs–Br": 3.56}, "neighbours": {"Cs": "6 Br at 3.56 Å", "Mg": "6 Br at 2.67 Å [MgBr₆ octahedron, angles 84 to 96°]", "Sc": "6 Br at 2.65 Å [ScBr₆ octahedron, angles 84 to 96°]", "Br": "1 Sc at 2.65 Å, 1 Mg at 2.67 Å and 1 Cs at 3.56 Å"}, "shortest_distances_of_other_pairs_Å": {"Mg–Sc": 3.95}, "lowest_mixture_of_other_formulas": [{"formula": "Cs3Sc2Br9", "space_group": "P6_3/mmc", "share_of_atoms": 0.518, "formation_energy_eV_per_atom": -2.08, "structure_is_from": "the Materials Project"}, {"formula": "MgBr2", "space_group": "P-3m1", "share_of_atoms": 0.333, "formation_energy_eV_per_atom": -1.71, "structure_is_from": "the Materials Project"}, {"formula": "ScBr3", "space_group": "R-3", "share_of_atoms": 0.148, "formation_energy_eV_per_atom": -1.954, "structure_is_by_analogy": true}], "energy_above_that_mixture_meV_per_atom": 48}, "structure": {"cell": {"a": 6.835, "c": 8.131}, "sites": [["Cs", "1a", 0, 0, 0], ["Mg", "1d", "1/3", "2/3", 0.5], ["Sc", "1f", "2/3", "1/3", 0.5], ["Br", "6l", 0.3668, 0.0017, 0.6878]], "relaxed_in": "r²SCAN+rVV10", "before_relaxation": {"source": "a calculated one from the Alexandria database", "space_group": "P312", "cell": {"a": 6.99, "c": 8.217}, "sites": [["Cs", "1a", 0, 0, 0], ["Mg", "1d", "1/3", "2/3", 0.5], ["Sc", "1f", "2/3", "1/3", 0.5], ["Br", "6l", 0.3764, 0.0028, 0.6883]]}}, "notes_on_the_results": {"notes": ["Through its 6 Br, Mg shares edges with 3 Sc. Through its 6 Br, Sc shares edges with 3 Mg. That count leaves out Cs.", "No moments survive from a start with parallel spins.", "The band gap is direct, at Γ."], "on_the_method": {"known_error": "On compounds with a large volume per atom in our tests, it missed measured formation enthalpies by 0.06 eV per atom and volumes by 1.7% on average. Its competing phases and elements may have used any of our builds. Put on one zero, their energies agreed within 0.13 meV per atom in nine of ten, but about one magnetic run in fifty ended in another state."}}, "run_times": {"relaxation_and_ground_state": ["The learned potential PET-MAD, first guess at the structure, which DFT may not use (9 atoms): 11 s on 4 vCPUs (AMD EPYC).", "r²SCAN+rVV10 single point (9 atoms, 48 k-points, spin-polarised): 19 s on 4 vCPUs (Intel Xeon).", "r²SCAN+rVV10 relaxation (9 atoms, 48 k-points, 6 steps): 25 s on 4 vCPUs (Intel Xeon).", "r²SCAN+rVV10 relaxation (9 atoms, 150 k-points, 2 steps): 8 s on 16 vCPUs (Intel Xeon).", "r²SCAN+rVV10 single point with band energies, 2 runs (9 atoms, 48 k-points): 10 s (bands at 3 k-points) and 23 s (bands at 38 k-points) on 4 vCPUs (Intel Xeon).", "Together these used 8.0 vCPU-minutes."]}}